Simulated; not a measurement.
{"formula": "Rb3BeH5", "space_group": "I4/mcm", "property": "relaxed structure and formation energy", "method": {"name": "r²SCAN", "program": "dft", "known_error": "On compounds other than oxides and halides in our tests, it missed measured formation enthalpies by 0.06 eV per atom and volumes by 1.6% on average. Its competing phases and elements may have used any of our builds. Put on one zero, their energies agreed within 0.13 meV per atom in nine of ten, but about one magnetic run in fifty ended in another state."}, "notes": ["A learned potential took the relaxation's first steps, and DFT finished it. No distortion of lower symmetry was looked for, except any that an order of spins or orbitals brings, so the crystal may be unstable against one.", "The hull is built from a list of measured and predicted phases of these elements, in the same method. Most of those were relaxed by a learned potential and then loosely by DFT, which in a few left the potential's cell as it was.", "The formation energy leaves out zero-point energy, which matters with so much hydrogen.", "A label such as Rb1 counts that element's sites, in the structure's order.", "The formation energy is relative to bcc Rb, hcp Be and H₂ molecules.", "Our list of phases has no other structure of this formula, so none was compared.", "The gap in r²SCAN is typically 20 to 30% too narrow, by our tests."], "structure": {"cell": {"a": 7.688, "c": 11.185}, "sites": [["Rb", "4a", 0, 0, 0.25], ["Rb", "8h", 0.1769, 0.6769, 0], ["Be", "4b", 0, 0.5, 0.25], ["H", "4c", 0, 0, 0], ["H", "16l", 0.1098, 0.6098, 0.3267]], "relaxed_in": "r²SCAN", "before_relaxation": {"source": "a calculated one from the Alexandria database", "space_group": "I4/mcm", "cell": {"a": 7.74, "c": 11.226}, "sites": [["Rb", "4a", 0, 0, 0.25], ["Rb", "8h", 0.177, 0.677, 0], ["Be", "4b", 0, 0.5, 0.25], ["H", "4c", 0, 0, 0], ["H", "16l", 0.1094, 0.6094, 0.3266]]}}, "values": {"formation_energy_eV_per_atom": -0.336, "energy_above_hull_meV_per_atom": 8, "cohesive_energy_eV_per_atom": 2.31, "band_gap_eV": 3.85, "gap_is_direct": false, "least_direct_gap_eV": 3.89, "density_g_per_cm3": 2.72, "volume_Å3_per_atom": 18.36, "magnetic_order": "none", "dimensions_of_bonding": 3, "is_polar": false, "nearest_neighbours_Å": {"Be–H": 1.47, "Rb–H": 2.8}, "neighbours": {"Rb1": "10 H (2 at 2.80 and 8 at 3.23 Å)", "Rb2": "8 H (2 at 2.83, 4 at 2.98 and 2 at 3.02 Å)", "Be": "4 H at 1.47 Å [BeH₄ tetrahedron]", "H1": "6 Rb (2 at 2.80 and 4 at 2.83 Å)", "H2": "1 Be at 1.47 Å and 5 Rb (2 at 2.98, 1 at 3.02 and 2 at 3.23 Å)"}, "shortest_distances_of_other_pairs_Å": {"Rb–Be": 3.39, "Rb–Rb": 3.85}, "lowest_mixture_of_other_formulas": [{"formula": "Rb2BeH4", "space_group": "Pnma", "share_of_atoms": 0.778, "formation_energy_eV_per_atom": -0.369, "structure_is_by_analogy": true}, {"formula": "RbH", "space_group": "Fm-3m", "share_of_atoms": 0.222, "formation_energy_eV_per_atom": -0.257, "structure_is_from": "the Materials Project"}], "energy_above_that_mixture_meV_per_atom": 8}, "notes_on_the_results": {"notes": ["The relaxed crystal is itself among the listed phases, one built by analogy.", "No moments survive from a start with parallel spins.", "The band gap is indirect, from Γ to a point near k = (0.2, 0, 0). At their nearest, the two edges' k-points lie 0.16 Å⁻¹ apart. The least direct gap lies at Γ. Here k is in the reciprocal axes of the conventional cell."]}, "run_times": {"relaxation_and_ground_state": ["The learned potential PET-MAD, first guess at the structure, which DFT may not use (18 atoms): 13 s on 4 vCPUs (AMD EPYC).", "r²SCAN single point, 2 runs (18 atoms): 10 s (5×5×5 k-mesh) and 14 s (3×3×3 k-mesh, spin-polarised) on 4 vCPUs (Intel Xeon).", "r²SCAN relaxation (18 atoms, 3×3×3 k-mesh, 6 steps): 16 s on 4 vCPUs (Intel Xeon).", "r²SCAN single point with band energies (18 atoms, 3×3×3 k-mesh, bands at 42 k-points): 6 s on 16 vCPUs (AMD EPYC).", "r²SCAN single point with band energies (18 atoms, 3×3×3 k-mesh, bands at 11 k-points): 10 s on 4 vCPUs (Intel Xeon).", "Together these used 5.8 vCPU-minutes."]}}